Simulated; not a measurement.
{"formula": "Li5CrBr2Cl6", "space_group": "Cmmm", "property": "electric field gradients and quadrupole couplings", "method": {"name": "r²SCAN+U (U = 1 eV on Cr)", "program": "dft", "known_error": "In our tests on 74 crystals, none a known magnet or with a U, 83 quadrupole couplings lay typically 10% from the measured ones, but small ones can be far off, and in four salts with nearly degenerate d orbitals Fe's Mössbauer splittings were mostly 1.6 to 3 times too large."}, "notes": ["The gradients are for atoms at rest. Vzz is the tensor's principal value of largest size. A coupling is the size of eQVzz/h, for the isotope's tabulated quadrupole moment Q (Stone, IAEA, INDC(NDS)-0833, 2021). A site's number counts its element's sites in the structure's order.", "The gradients are those of the magnetic state, whose order, uneven filling of the orbitals or slight distortion can give a site a gradient or an asymmetry that the structure's symmetry forbids. Where it makes a site's atoms differ, the largest is given. An NQR line leaves out the hyperfine field of that order, which would split it.", "The remaining notes are on the crystal's structure and ground state.", "In our tests on five chlorides and bromides, the gap in r²SCAN with a U was up to 1.5 eV too narrow.", "r²SCAN+U can choose the wrong magnetic order, or give one to a crystal that really has none."], "caution": "Some of these results are doubtful; see the notes after them.", "values": {"sites": {"Li1": {"Vzz_1e21_V_per_m2": 0.047, "asymmetry": 0.56, "isotope": "7Li", "quadrupole_coupling_size_MHz": 0.045, "highest_NQR_line_MHz": 0.024}, "Li2": {"Vzz_1e21_V_per_m2": -0.018, "asymmetry": 0.64, "isotope": "7Li", "quadrupole_coupling_size_MHz": 0.018, "highest_NQR_line_MHz": 0.009}, "Cr": {"Vzz_1e21_V_per_m2": 0.29, "asymmetry": 0.74, "isotope": "53Cr", "quadrupole_coupling_size_MHz": 1.06, "highest_NQR_line_MHz": 0.579}, "Br": {"Vzz_1e21_V_per_m2": 19.7, "asymmetry": 0.09, "isotope": "79Br", "quadrupole_coupling_size_MHz": 147, "highest_NQR_line_MHz": 73.7}, "Cl1": {"Vzz_1e21_V_per_m2": 3.01, "asymmetry": 0.87, "Vzz_axis": "along a", "isotope": "35Cl", "quadrupole_coupling_size_MHz": 5.94, "highest_NQR_line_MHz": 3.33}, "Cl2": {"Vzz_1e21_V_per_m2": 10.0, "asymmetry": 0.41, "Vzz_axis": "towards a neighbouring Cr", "isotope": "35Cl", "quadrupole_coupling_size_MHz": 19.8, "highest_NQR_line_MHz": 10.2}}}, "structure": {"cell": {"a": 7.479, "b": 10.196, "c": 7.362}, "sites": [["Li", "2a", 0, 0, 0], ["Li", "8m", 0.25, 0.25, 0.2236], ["Cr", "2d", 0, 0, 0.5], ["Br", "4j", 0, 0.2462, 0.5], ["Cl", "4i", 0, 0.249, 0], ["Cl", "8o", 0.2215, 0, 0.2684]], "relaxed_in": "r²SCAN+U (U = 1 eV on Cr)", "starting_structure": "a calculated one, made by putting other elements into a structure from the Materials Project or the Crystallography Open Database and relaxing it with the learned potential PET-OMat"}, "ground_state": {"method": "r²SCAN+U", "program": "dft", "energy_above_hull_meV_per_atom": 12, "magnetic_order": "ferromagnetic", "kind_of_order_is_decided_in_this_method": false}, "notes_on_the_results": {"notes": ["By Löwdin's projections, Cl1's p orbital along the axis of Vzz holds 1.91 electrons, and the two across it 1.93 each on average; Cl2's p orbital along the axis of Vzz holds 1.74 electrons, and the two across it 1.92 each on average. These counts move charge from anions to cations, so they compare only between sites with like neighbours, and to about 0.03 electron. In our tests an imbalance of under 0.2 electron followed the gradient poorly.", "Where the asymmetry is near 1, Vzz's sign and axis say little.", "The remaining notes are on the crystal's structure and ground state.", "The magnetic order is undecided, since the lowest states are too close to rank with confidence."]}, "run_times": {"this_property": ["r²SCAN+U single point with electric field gradients (14 atoms, 144 k-points, spin-polarised): 17 s on 16 vCPUs (Intel Xeon).", "r²SCAN+U single point (14 atoms, 144 k-points, spin-polarised): 9 s on 16 vCPUs (AMD EPYC).", "Together these used 6.9 vCPU-minutes."]}}